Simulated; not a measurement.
{"material": "amorphous SiO₂/largely crystalline HfO₂ with an oxide layer of 75% Sn and 25% Ti", "family": "dipole layers between amorphous silica and largely crystalline hafnia", "design": {"dopant": "Ti", "codopant": "Sn", "share": 75}, "added_cations_1e14_per_cm2": {"Sn": 5.44, "Ti": 1.81}, "method": "Learned potentials made this structure. NEP89 quenched the two films, and PET-MAD relaxed them, and then, with every mass set to 25 u, melted the middle of the stack at 5000 K, held it at 3200 K for 4.5 ps, cooled it to 1400 K in 9 ps and then to 100 K, and relaxed it. r²SCAN at 500 eV (PAW, Γ point, dipole correction) then relaxed it for up to 12 steps, towards 0.12 eV/Å. Atoms tagged 0 stayed where the potentials put them, and those tagged 2 moved as one body. The undoped stacks' and crystalline oxides' values were calculated beforehand in the DFT code, with the same PAW files. A threshold shift is the vacuum step of a blank, which is the same stack with a layer of HfO₂, less this stack's.", "check_against_measurements": "This method missed its check: for six elements, differences between mean shifts were 0.32 V off, where 0.25 was allowed and predicting no change gives 0.44. That supports a large change's direction, and not its size. The other quantities are unchecked. No measured shift was compared for Sn. Measured with Ti alone, in other stacks: about +0.25 V for 1 nm of its oxide (Maeng et al., Applied Physics Letters 96, 082905, 2010).", "limits": "There is no silicon channel, gate metal or fixed charge, and the layer was put at the interface by hand. The potentials have no explicit long-range electrostatics. PET-MAD's energies favour large dipoles more than r²SCAN's do, so it probably exaggerates differences between layers. The slab's free faces can set its gap. The melt's height is fixed by an assumed volume for each oxide, which the added thickness mostly repeats.", "note": "This is one small glass. Its step scatters from glass to glass by 0.6 to 1.2 V, depending on the layer, so only the mean of many is a prediction. A state's shares are as the DFT code divides it among the atoms, and another division would give other shares.", "zero_of_the_shifts": "The blank only adds HfO₂ to HfO₂, which should shift nothing, yet its vacuum step lies 0.26 ± 0.05 V from that of the stack with no layer, for an unknown cause. So the zero of these shifts is unsure by about that much, and those from the blank were mostly more negative than the measured ones. This layer's mean shift is negative from the blank and positive from the stack with no layer, so the calculation doesn't show which way it moves a threshold.", "threshold_shift_of_all_cells_V": {"mean": -0.177, "standard_error": 0.064, "cells": 120, "mean_from_the_stack_with_no_layer": 0.059}, "r2SCAN": {"vacuum_step_hafnia_less_silica_eV": -1.724, "slab_gap_eV": 2.703, "highest_filled_state_shares": {"Si": 0.02, "O": 0.96, "Hf": 0.02, "Sn": 0.01, "Ti": 0.0}, "lowest_empty_state_shares": {"Si": 0.01, "O": 0.55, "Hf": 0.08, "Sn": 0.3, "Ti": 0.06}, "threshold_shift_V": -0.369, "largest_force_left_eV_per_angstrom": 0.068, "dopants": {"Sn": {"effective_coordination_number": 5.03, "oxygen_bond_angstrom": 2.029, "share_of_its_oxygens_on_Si": 0.19, "share_of_its_oxygens_on_Hf": 0.73}, "Ti": {"effective_coordination_number": 4.69, "oxygen_bond_angstrom": 1.909, "share_of_its_oxygens_on_Si": 0.18, "share_of_its_oxygens_on_Hf": 0.73}}, "Si_O_Si_bridges": 43, "oxygens_on_one_Si": 10, "O_O_bonds": 0}, "structure_from_the_learned_potentials": {"cell_angstrom": [10.5, 10.5, 29.0], "elements": "Si O Si Si Si O O O O Si O O Si O O O O O Si O O Si O O Si Si O Si O Si O O O O Si O O Si O Si O O O Si Si O Si Si Si O Si O O O Si O O O O O O O O Si O O O O O Si O O O Hf Hf Hf Hf Hf Hf O Hf O Hf O O O O O Hf Hf O O O O Hf O O O Hf O O O O O Hf O O O O Hf Hf Hf Hf O O O O O O O O Hf O Hf O O O Hf O O O O Hf O O O O Hf O Hf O O Hf O Sn Sn O O Sn O O O Ti O O O Sn Sn Ti O O O Sn O O O O O", "tags": "111101100011101111100011001001100010010001111001001111000110010000110111121221211111212122211222211112121211212212112211112112211122112222221222111111111111111111111111", "positions_angstrom": [[4.21, 8.738, 11.061], [9.899, 9.993, 11.648], [9.248, 8.505, 11.681], [2.332, 7.335, 9.409], [8.864, 7.868, 6.24], [9.997, 2.054, 11.821], [1.595, 6.081, 10.164], [5.533, 2.681, 6.578], [7.373, 4.471, 5.938], [2.384, 2.802, 8.793], [5.47, 1.408, 13.355], [9.204, 3.727, 10.123], [5.803, 6.3, 10.894], [10.433, 10.126, 8.469], [5.53, 1.281, 10.569], [8.792, 1.099, 9.722], [10.287, 7.279, 11.531], [4.451, 9.562, 9.695], [7.801, 7.432, 9.251], [9.747, 3.645, 5.289], [7.304, 3.575, 8.382], [9.928, 2.061, 5.669], [6.246, 7.311, 9.651], [4.987, 9.743, 12.1], [4.35, 5.27, 8.698], [6.373, 3.944, 7.088], [2.627, 8.355, 10.677], [0.784, 9.171, 7.457], [3.167, 4.187, 8.579], [0.93, 6.17, 11.636], [0.44, 4.559, 11.947], [6.188, 0.344, 5.559], [8.029, 0.079, 7.404], [1.421, 7.861, 8.142], [0.008, 3.305, 10.925], [2.064, 2.247, 7.33], [4.922, 0.519, 7.912], [5.437, 0.708, 14.845], [10.311, 8.581, 6.32], [8.949, 4.845, 6.071], [3.718, 6.763, 8.777], [7.556, 0.6, 11.984], [8.463, 8.287, 13.063], [8.545, 4.499, 8.919], [4.528, 0.658, 9.451], [1.906, 10.106, 6.773], [2.13, 1.106, 6.197], [9.026, 0.816, 11.316], [5.07, 1.144, 6.412], [5.334, 5.141, 7.429], [8.652, 2.546, 15.293], [9.053, 0.954, 15.289], [3.224, 1.613, 9.532], [8.314, 5.945, 9.537], [7.746, 10.481, 5.799], [3.649, 1.097, 5.613], [9.071, 6.394, 5.565], [5.105, 5.044, 10.12], [6.997, 5.85, 11.844], [9.815, 1.931, 7.298], [0.899, 1.515, 5.198], [1.452, 0.433, 16.901], [9.45, 4.824, 7.628], [9.256, 0.728, 8.237], [8.181, 7.773, 7.725], [7.981, 8.925, 5.359], [1.76, 6.44, 12.975], [7.651, 3.094, 14.143], [8.751, 1.072, 5.082], [5.916, 0.629, 12.015], [8.409, 8.497, 10.285], [1.15, 3.029, 9.824], [3.332, 3.278, 17.994], [7.025, 9.139, 23.489], [5.207, 7.93, 14.855], [8.775, 6.555, 22.39], [5.272, 1.303, 22.388], [9.01, 7.332, 14.696], [5.272, 6.552, 22.391], [6.985, 6.392, 18.294], [7.025, 5.052, 19.787], [6.895, 1.412, 18.502], [10.303, 10.116, 19.84], [3.159, 8.766, 18.701], [1.771, 10.434, 23.859], [8.642, 3.844, 19.612], [0.028, 5.146, 21.911], [6.889, 6.711, 14.797], [0.024, 9.142, 23.49], [1.772, 6.553, 22.395], [0.02, 10.395, 21.906], [1.725, 0.726, 19.976], [1.869, 3.732, 20.004], [3.521, 10.39, 21.904], [0.024, 3.889, 23.492], [7.024, 2.416, 22.1], [1.771, 2.74, 23.915], [5.237, 6.222, 20.262], [5.211, 7.622, 18.623], [3.492, 6.224, 18.27], [8.837, 6.311, 20.185], [8.775, 7.99, 23.917], [8.63, 9.042, 20.138], [5.272, 10.432, 23.861], [6.947, 10.324, 19.784], [0.024, 7.672, 22.1], [9.045, 8.291, 16.588], [3.936, 0.749, 15.48], [8.771, 10.432, 23.865], [3.724, 10.282, 19.874], [8.774, 1.304, 22.39], [3.524, 9.139, 23.488], [8.628, 7.714, 18.571], [1.773, 7.993, 23.918], [5.164, 4.557, 13.31], [5.285, 9.0, 20.11], [7.025, 10.389, 21.904], [3.522, 7.665, 22.103], [3.857, 0.77, 18.079], [2.077, 4.034, 14.494], [3.286, 8.899, 14.638], [5.272, 2.398, 17.49], [0.023, 2.423, 22.097], [3.601, 4.759, 19.613], [6.958, 8.874, 18.339], [7.024, 7.666, 22.101], [8.77, 5.181, 23.862], [3.182, 9.747, 16.614], [8.816, 1.098, 20.274], [10.104, 3.288, 14.966], [5.273, 2.74, 23.914], [3.52, 5.138, 21.908], [0.131, 4.766, 19.739], [9.033, 5.498, 13.788], [7.021, 5.14, 21.906], [3.522, 2.416, 22.101], [5.271, 5.181, 23.864], [3.522, 3.888, 23.492], [8.775, 2.74, 23.917], [1.77, 1.305, 22.386], [5.123, 3.904, 16.213], [5.274, 7.991, 23.915], [7.024, 3.887, 23.49], [1.773, 5.182, 23.871], [3.942, 4.488, 14.809], [1.872, 2.026, 18.315], [6.259, 1.453, 15.994], [4.845, 8.369, 16.741], [7.081, 4.926, 13.611], [6.011, 9.689, 14.63], [5.253, 1.026, 20.355], [1.754, 6.329, 20.232], [0.382, 4.643, 14.18], [1.833, 8.082, 16.711], [0.333, 6.217, 15.214], [0.287, 8.439, 18.917], [1.868, 7.487, 14.746], [8.744, 2.192, 18.42], [1.69, 7.177, 18.43], [0.332, 5.952, 18.141], [8.222, 3.119, 16.758], [0.133, 2.951, 18.372], [10.154, 10.067, 16.176], [3.682, 6.444, 15.009], [9.594, 0.306, 18.029], [5.518, 3.843, 19.162], [4.737, 7.296, 11.65], [0.193, 8.822, 14.636]]}, "structure_after_r2SCAN": {"cell_angstrom": [10.5, 10.5, 29.0], "elements": "Si O Si Si Si O O O O Si O O Si O O O O O Si O O Si O O Si Si O Si O Si O O O O Si O O Si O Si O O O Si Si O Si Si Si O Si O O O Si O O O O O O O O Si O O O O O Si O O O Hf Hf Hf Hf Hf Hf O Hf O Hf O O O O O Hf Hf O O O O Hf O O O Hf O O O O O Hf O O O O Hf Hf Hf Hf O O O O O O O O Hf O Hf O O O Hf O O O O Hf O O O O Hf O Hf O O Hf O Sn Sn O O Sn O O O Ti O O O Sn Sn Ti O O O Sn O O O O O", "tags": "111101100011101111100011001001100010010001111001001111000110010000110111121221211111212122211222211112121211212212112211112112211122112222221222111111111111111111111111", "positions_angstrom": [[4.197, 8.716, 11.048], [9.904, 9.964, 11.619], [9.235, 8.484, 11.646], [2.324, 7.318, 9.401], [8.864, 7.868, 6.24], [9.992, 2.03, 11.812], [1.584, 6.055, 10.135], [5.533, 2.681, 6.578], [7.373, 4.471, 5.938], [2.384, 2.802, 8.793], [5.429, 1.386, 13.313], [9.201, 3.724, 10.118], [5.795, 6.286, 10.883], [10.433, 10.126, 8.469], [5.55, 1.24, 10.551], [8.785, 1.094, 9.722], [10.254, 7.245, 11.465], [4.394, 9.561, 9.689], [7.779, 7.424, 9.238], [9.747, 3.645, 5.289], [7.304, 3.575, 8.382], [9.928, 2.061, 5.669], [6.224, 7.304, 9.639], [5.007, 9.697, 12.084], [4.35, 5.27, 8.698], [6.373, 3.944, 7.088], [2.614, 8.319, 10.685], [0.784, 9.171, 7.457], [3.167, 4.187, 8.579], [0.9, 6.142, 11.594], [0.431, 4.535, 11.924], [6.188, 0.344, 5.559], [8.029, 0.079, 7.404], [1.421, 7.861, 8.142], [-0.002, 3.276, 10.91], [2.064, 2.247, 7.33], [4.922, 0.519, 7.912], [5.393, 0.72, 14.814], [10.311, 8.581, 6.32], [8.949, 4.845, 6.071], [3.718, 6.763, 8.777], [7.563, 0.564, 11.991], [8.462, 8.254, 13.032], [8.542, 4.497, 8.915], [4.52, 0.653, 9.444], [1.906, 10.106, 6.773], [2.13, 1.106, 6.197], [9.026, 0.79, 11.309], [5.07, 1.144, 6.412], [5.334, 5.141, 7.429], [8.664, 2.507, 15.178], [9.018, 0.905, 15.181], [3.237, 1.63, 9.542], [8.291, 5.939, 9.533], [7.746, 10.481, 5.799], [3.649, 1.097, 5.613], [9.071, 6.394, 5.565], [5.103, 5.029, 10.115], [6.986, 5.832, 11.83], [9.815, 1.931, 7.298], [0.899, 1.515, 5.198], [1.373, 0.397, 16.865], [9.45, 4.824, 7.628], [9.256, 0.728, 8.237], [8.181, 7.773, 7.725], [7.981, 8.925, 5.359], [1.706, 6.426, 12.944], [7.655, 3.05, 14.033], [8.751, 1.072, 5.082], [5.923, 0.594, 11.998], [8.372, 8.498, 10.272], [1.139, 3.004, 9.813], [3.228, 3.272, 17.902], [6.93, 9.098, 23.424], [5.179, 7.932, 14.802], [8.68, 6.514, 22.325], [5.178, 1.262, 22.323], [8.986, 7.295, 14.661], [5.178, 6.511, 22.326], [6.895, 6.379, 18.243], [6.933, 5.03, 19.726], [6.807, 1.429, 18.447], [10.218, 10.103, 19.773], [3.078, 8.739, 18.656], [1.677, 10.393, 23.794], [8.546, 3.829, 19.502], [-0.067, 5.105, 21.846], [6.858, 6.696, 14.758], [-0.071, 9.1, 23.425], [1.678, 6.512, 22.33], [-0.074, 10.354, 21.841], [1.636, 0.706, 19.936], [1.798, 3.698, 19.945], [3.427, 10.349, 21.839], [-0.071, 3.848, 23.427], [6.93, 2.375, 22.035], [1.676, 2.698, 23.85], [5.141, 6.198, 20.199], [5.13, 7.606, 18.564], [3.404, 6.208, 18.209], [8.745, 6.282, 20.126], [8.68, 7.949, 23.852], [8.55, 9.026, 20.079], [5.178, 10.39, 23.796], [6.87, 10.314, 19.712], [-0.07, 7.631, 22.035], [8.988, 8.256, 16.55], [3.896, 0.753, 15.463], [8.677, 10.391, 23.8], [3.641, 10.254, 19.822], [8.68, 1.263, 22.325], [3.429, 9.098, 23.423], [8.539, 7.7, 18.528], [1.679, 7.952, 23.854], [5.157, 4.531, 13.302], [5.212, 8.986, 20.04], [6.931, 10.348, 21.839], [3.428, 7.624, 22.038], [3.758, 0.758, 18.036], [2.082, 4.028, 14.446], [3.236, 8.905, 14.587], [5.171, 2.384, 17.437], [-0.072, 2.382, 22.032], [3.513, 4.747, 19.55], [6.883, 8.869, 18.272], [6.93, 7.625, 22.036], [8.676, 5.14, 23.797], [3.12, 9.726, 16.568], [8.731, 1.076, 20.201], [10.129, 3.211, 14.839], [5.179, 2.698, 23.849], [3.425, 5.097, 21.843], [0.046, 4.724, 19.677], [9.015, 5.466, 13.764], [6.926, 5.099, 21.841], [3.428, 2.375, 22.036], [5.177, 5.14, 23.799], [3.427, 3.847, 23.427], [8.68, 2.699, 23.852], [1.676, 1.264, 22.321], [5.088, 3.959, 16.232], [5.179, 7.95, 23.85], [6.929, 3.846, 23.425], [1.679, 5.141, 23.806], [3.929, 4.498, 14.79], [1.805, 1.99, 18.272], [6.206, 1.507, 15.941], [4.783, 8.363, 16.69], [7.071, 4.898, 13.582], [5.963, 9.699, 14.63], [5.161, 1.005, 20.288], [1.674, 6.291, 20.169], [0.382, 4.625, 14.13], [1.787, 8.053, 16.661], [0.319, 6.194, 15.176], [0.213, 8.417, 18.87], [1.83, 7.478, 14.696], [8.663, 2.168, 18.323], [1.604, 7.148, 18.37], [0.262, 5.905, 18.081], [8.271, 3.102, 16.64], [0.062, 2.894, 18.364], [10.084, 10.042, 16.12], [3.654, 6.453, 14.947], [9.481, 0.263, 17.954], [5.42, 3.824, 19.109], [4.721, 7.272, 11.637], [0.149, 8.795, 14.606]]}, "run_times": ["melt and quench of 2 cells with the learned potential PET-MAD, 64 runs (168 atoms): 2,033 to 5,583 s each on 4 vCPUs (AMD EPYC, Intel Xeon).", "r²SCAN relaxation, 127 runs (168 atoms): 109 to 1,089 s each on 16 vCPUs (AMD EPYC, Intel Xeon).", "HSE06 single point, 3 runs (168 atoms): 490 to 1,494 s each on 16 vCPUs (AMD EPYC, Intel Xeon)."]}